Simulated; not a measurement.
{"formula": "VRuRh", "space_group": "P3m1", "property": "Mössbauer parameters", "of": {"nucleus": "99Ru"}, "method": {"name": "r²SCAN", "program": "dft", "known_error": "In our tests its isomer shifts missed 11 measured ones by 0.06 mm/s on average, of a range of 1.9."}, "notes": ["The parameters are for atoms at rest. Velocities are for the γ ray of 89.4 keV. The coupling is eQVzz, for the excited level's tabulated quadrupole moment Q of +231 mb (Stone, IAEA, INDC(NDS)-0833, 2021). A site's number counts its element's sites in the structure's order.", "The hyperfine field rests on the calculated magnetic order, leaves out its orbital and dipolar parts, which can be as large, and isn't given as a value. In our tests on two oxides, with parallel spins, it was 0.9 and 2.9 times the measured one.", "The isomer shift is against Ru metal, from the density at the nucleus by a straight line that is fitted to the measured shifts of 11 sites. Four of those are complex ions, which we calculated in salts of our own choice. We haven't compared this nucleus's calculated couplings with measured ones.", "The gradients are those of the magnetic state, whose order, uneven filling of the orbitals or slight distortion can give a site a gradient or an asymmetry that the structure's symmetry forbids."], "caution": "The crystal's structure or ground state is in some doubt; see the notes after the results.", "structure": {"cell": {"a": 4.205, "c": 5.276}, "sites": [["V", "1a", 0, 0, 0], ["V", "1b", "1/3", "2/3", 0.4672], ["Ru", "1a", 0, 0, 0.4877], ["Ru", "1c", "2/3", "1/3", 0.2285], ["Rh", "1b", "1/3", "2/3", 0.9681], ["Rh", "1c", "2/3", "1/3", 0.7299]], "relaxed_in": "r²SCAN", "starting_structure": "a calculated one from the Alexandria database"}, "values": {"sites": {"Ru1": {"isomer_shift_mm_per_s": 0.0, "quadrupole_coupling_mm_per_s": 0.66, "Vzz_1e21_V_per_m2": 8.55, "asymmetry": 0, "Vzz_axis": "along c (towards a neighbouring V)", "contact_hyperfine_field_T": null}, "Ru2": {"isomer_shift_mm_per_s": -0.05, "quadrupole_coupling_mm_per_s": 0.02, "Vzz_1e21_V_per_m2": 0.26, "asymmetry": 0, "Vzz_axis": "along c (towards a neighbouring Rh)", "contact_hyperfine_field_T": null}}, "mean_isomer_shift_mm_per_s": -0.02}, "ground_state": {"method": "r²SCAN", "program": "dft", "energy_above_hull_meV_per_atom": 45, "magnetic_order": "ferromagnetic", "kind_of_order_is_decided_in_this_method": false}, "notes_on_the_results": {"notes": ["At Ru1 the calculation gives a contact hyperfine field of +1.8 T, counted as positive along the crystal's net spin moment.", "At Ru2 the calculation gives a contact hyperfine field of +0.5 T, counted as positive along the crystal's net spin moment.", "By Löwdin's projections, Ru1's d orbitals hold 7.36 electrons, and dxy + dx²−y² − (dxz + dyz)/2 − dz² is +0.11, with z along the axis of Vzz; Ru2's d orbitals hold 7.32 electrons, and dxy + dx²−y² − (dxz + dyz)/2 − dz² is +0.02, with z along the axis of Vzz. These counts move charge from anions to cations, so they compare only between sites with like neighbours, and to about 0.03 electron. A positive imbalance makes Vzz more positive, but uneven p orbitals, which aren't counted, often outweigh it.", "The remaining notes are on the crystal's structure and ground state.", "The magnetic order is undecided, since the lowest states are too close to rank with confidence. DFT often gives a metal weak moments that the real one lacks, so this one's may not be real."]}, "run_times": {"this_property": ["r²SCAN single point with electric field gradients, 2 runs (6 atoms, spin-polarised): 65 s (2,250 k-points) and 2.2 min (5,808 k-points) on 16 vCPUs (AMD EPYC).", "r²SCAN single point (6 atoms, 1,152 k-points, spin-polarised): 3.4 min on 4 vCPUs (Intel Xeon).", "Together these used 66 vCPU-minutes."]}}